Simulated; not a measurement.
{"formula": "C14H16ClNO2", "space_group": "P2_1", "property": "spin–orbit splittings at the band edges", "method": {"name": "r²SCAN with spin–orbit coupling", "program": "dft", "known_error": "In our tests on 11 semiconductors with no atom heavier than tellurium, r²SCAN's split-off energies were typically 5% under the measured ones (in Carrier and Wei, arXiv:cond-mat/0403409), while its gaps are usually too narrow, and its spin splittings have had only one test against measurement (Sakano et al., arXiv:1205.3005)."}, "notes": ["The bands, and so the gap, were made self-consistent with spin–orbit coupling, with no atom moved.", "Coordinates of k are in the reciprocal axes of the conventional cell.", "The remaining notes are on the crystal's structure and ground state.", "In a crystal of molecules, the gap in r²SCAN+rVV10 was typically 35 to 45% narrower than by G₀W₀ in our tests."], "values": {"r²SCAN_gap_without_the_coupling_eV": 4.48, "r²SCAN_gap_with_the_coupling_eV": 4.48, "valence_top_at": "Γ", "conduction_bottom_at": "zone-boundary point k = (0.5, 0, 0)", "valence_spin_splitting_meV": 0, "valence_spin_splitting_coefficient_α_eV_Å": "under 0.05", "conduction_spin_splitting_meV": 0, "conduction_spin_splitting_coefficient_α_eV_Å": "under 0.05"}, "structure": {"cell": {"a": 7.467, "b": 9.186, "c": 9.059, "beta": 97.68}, "sites": [["C", "2a", 0.0125, 0, 0.1442], ["C", "2a", 0.0204, 0.5906, 0.7397], ["C", "2a", 0.0839, 0.3706, 0.8783], ["C", "2a", 0.1475, 0.5548, 0.6469], ["C", "2a", 0.1939, 0.0699, 0.7019], ["C", "2a", 0.2113, 0.3319, 0.786], ["C", "2a", 0.2419, 0.4249, 0.6706], ["C", "2a", 0.3012, 0.1837, 0.8012], ["C", "2a", 0.2989, 0.9049, 0.4992], ["C", "2a", 0.3357, 0.9649, 0.6568], ["C", "2a", 0.3637, 0.7127, 0.005], ["C", "2a", 0.3786, 0.7634, 0.1664], ["C", "2a", 0.4516, 0.2165, 0.0482], ["C", "2a", 0.4902, 0.5525, 0.3182], ["H", "2a", 0.06, 0.2991, 0.969], ["H", "2a", 0.1119, 0.0304, 0.0728], ["H", "2a", 0.0914, 0.0194, 0.7602], ["H", "2a", 0.1253, 0.1249, 0.6034], ["H", "2a", 0.1714, 0.6243, 0.5551], ["H", "2a", 0.1638, 0.8575, 0.4782], ["H", "2a", 0.2553, 0.7429, 0.215], ["H", "2a", 0.2692, 0.7821, 0.934], ["H", "2a", 0.3065, 0.9917, 0.4178], ["H", "2a", 0.3367, 0.396, 0.5948], ["H", "2a", 0.3109, 0.6016, -0.0034], ["H", "2a", 0.3551, 0.8739, 0.7354], ["H", "2a", 0.3974, 0.8212, 0.4814], ["H", "2a", 0.4034, 0.329, 0.0544], ["H", "2a", 0.4095, 0.8797, 0.1756], ["H", "2a", 0.4549, 0.1676, 0.1583], ["O", "2a", 0.3214, 0.133, 0.9519], ["O", "2a", 0.3431, 0.5158, 0.3505], ["N", "2a", 0.4763, 0.1818, 0.7482], ["Cl", "2a", 0.104, 0.2504, 0.2931]], "relaxed_in": "r²SCAN+rVV10", "starting_structure": "a measured one from the Crystallography Open Database"}, "ground_state": {"method": "r²SCAN+rVV10", "program": "dft", "energy_above_hull_meV_per_atom": 193, "magnetic_order": "none"}, "notes_on_the_results": {"notes": ["Without the coupling, neither edge is a threefold level that lies clear of the other bands, so no split-off energy is given.", "Spins at the valence edge: the band's two branches lie within 1 meV of each other. Near Γ they have no splitting that is linear in k, or one with a coefficient under 0.05 eV Å.", "Spins at the conduction edge: the band's two branches lie within 1 meV of each other. Near the zone-boundary point k = (0.5, 0, 0) they have no splitting that is linear in k, or one with a coefficient under 0.05 eV Å.", "The remaining notes are on the crystal's structure and ground state.", "Its volume ends 7% smaller than in the measured structure from which it began. The calculation leaves out thermal and zero-point expansion."]}, "run_times": {"this_property": ["r²SCAN single point, 2 runs (68 atoms): 6 s (16 k-points) and 26 s (60 k-points) on 16 vCPUs.", "r²SCAN single point with band energies, 3 runs (68 atoms, 16 k-points): from 15 s (bands at 9 k-points) to 68 s (bands at 69 k-points) on 16 vCPUs (Intel Xeon), summing to 2.1 min.", "r²SCAN+SOC single point with band energies (68 atoms, 16 k-points, with a search for the band edges over many further k-points): 4.7 min on 16 vCPUs (Intel Xeon).", "Together these used 1.9 vCPU-hours."]}}